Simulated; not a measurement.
{"material": "amorphous SiO₂/largely crystalline HfO₂ with an oxide layer of 75% Ba and 25% Ca", "family": "dipole layers between amorphous silica and largely crystalline hafnia", "design": {"dopant": "Ca", "codopant": "Ba", "share": 75}, "added_cations_1e14_per_cm2": {"Ba": 5.44, "Ca": 1.81}, "method": "Learned potentials made this structure. NEP89 quenched the two films, and PET-MAD relaxed them, and then, with every mass set to 25 u, melted the middle of the stack at 5000 K, held it at 3200 K for 4.5 ps, cooled it to 1400 K in 9 ps and then to 100 K, and relaxed it. r²SCAN at 500 eV (PAW, Γ point, dipole correction) then relaxed it for up to 12 steps, towards 0.12 eV/Å. Atoms tagged 0 stayed where the potentials put them, and those tagged 2 moved as one body. The undoped stacks' and crystalline oxides' values were calculated beforehand in the DFT code, with the same PAW files. A threshold shift is the vacuum step of a blank, which is the same stack with a layer of HfO₂, less this stack's.", "check_against_measurements": "This method missed its check: for six elements, differences between mean shifts were 0.32 V off, where 0.25 was allowed and predicting no change gives 0.44. That supports a large change's direction, and not its size. The other quantities are unchecked. No measured shift was compared for Ba. No measured shift was compared for Ca.", "limits": "There is no silicon channel, gate metal or fixed charge, and the layer was put at the interface by hand. The potentials have no explicit long-range electrostatics. PET-MAD's energies favour large dipoles more than r²SCAN's do, so it probably exaggerates differences between layers. The slab's free faces can set its gap. The melt's height is fixed by an assumed volume for each oxide, which the added thickness mostly repeats.", "note": "This is one small glass. Its step scatters from glass to glass by 0.6 to 1.2 V, depending on the layer, so only the mean of many is a prediction. A state's shares are as the DFT code divides it among the atoms, and another division would give other shares.", "zero_of_the_shifts": "The blank only adds HfO₂ to HfO₂, which should shift nothing, yet its vacuum step lies 0.26 ± 0.05 V from that of the stack with no layer, for an unknown cause. So the zero of these shifts is unsure by about that much, and those from the blank were mostly more negative than the measured ones.", "threshold_shift_of_all_cells_V": {"mean": -1.33, "standard_error": 0.085, "cells": 128, "mean_from_the_stack_with_no_layer": -1.065}, "r2SCAN": {"vacuum_step_hafnia_less_silica_eV": 0.738, "slab_gap_eV": 3.601, "highest_filled_state_shares": {"Si": 0.0, "O": 0.95, "Hf": 0.05, "Ca": 0.0, "Ba": 0.0}, "lowest_empty_state_shares": {"Si": 0.21, "O": 0.71, "Hf": 0.01, "Ca": 0.02, "Ba": 0.06}, "threshold_shift_V": -2.83, "largest_force_left_eV_per_angstrom": 0.07, "dopants": {"Ba": {"effective_coordination_number": 5.17, "oxygen_bond_angstrom": 2.658, "share_of_its_oxygens_on_Si": 0.38, "share_of_its_oxygens_on_Hf": 0.71}, "Ca": {"effective_coordination_number": 4.76, "oxygen_bond_angstrom": 2.238, "share_of_its_oxygens_on_Si": 0.4, "share_of_its_oxygens_on_Hf": 0.7}}, "Si_O_Si_bridges": 44, "oxygens_on_one_Si": 8, "O_O_bonds": 0}, "structure_from_the_learned_potentials": {"cell_angstrom": [10.5, 10.5, 29.0], "elements": "Si O Si Si Si O O O O Si O O Si O O O O O Si O O Si O O Si Si O Si O Si O O O O Si O O Si O Si O O O Si Si O Si Si Si O Si O O O Si O O O O O O O O Si O O O O O Si O O O Hf Hf Hf Hf Hf Hf O Hf O Hf O O O O O Hf Hf O O O O Hf O O O Hf O O O O O Hf O O O O Hf Hf Hf Hf O O O O O O O O Hf O Hf O O O Hf O O O O Hf O O O O Hf O Hf O O Hf O Ca O Ba Ba O O Ba O O O Ca O Ba Ba Ba O", "tags": "1111011000111011111000110010011000100100011110010011110001100100001101111212212111112121222112222111121212112122121122111121122111221122222212221111111111111111", "positions_angstrom": [[9.342, 7.487, 11.816], [8.902, 10.41, 12.113], [6.375, 7.442, 11.739], [2.246, 7.135, 9.366], [8.864, 7.868, 6.241], [10.012, 2.092, 11.774], [1.494, 5.904, 10.138], [5.533, 2.681, 6.579], [7.373, 4.471, 5.939], [2.384, 2.802, 8.794], [0.883, 10.251, 11.228], [9.386, 3.885, 10.114], [5.456, 4.874, 13.363], [10.433, 10.126, 8.469], [2.913, 10.13, 9.45], [8.676, 1.154, 9.694], [9.202, 7.974, 10.246], [3.631, 2.044, 9.619], [7.968, 7.426, 9.311], [9.747, 3.645, 5.29], [7.304, 3.575, 8.383], [9.928, 2.061, 5.67], [5.572, 6.207, 12.409], [10.276, 8.426, 12.757], [4.35, 5.27, 8.698], [6.373, 3.944, 7.089], [2.376, 8.069, 10.708], [0.784, 9.171, 7.457], [3.167, 4.187, 8.579], [1.158, 5.684, 11.763], [1.119, 4.024, 11.815], [6.188, 0.344, 5.56], [8.029, 0.079, 7.405], [1.421, 7.861, 8.143], [0.15, 3.203, 10.824], [2.064, 2.247, 7.331], [4.922, 0.519, 7.912], [4.968, 10.2, 12.038], [10.311, 8.581, 6.32], [8.949, 4.845, 6.071], [3.718, 6.763, 8.778], [10.058, 6.049, 11.907], [5.499, 8.704, 12.29], [8.553, 4.503, 8.911], [4.212, 0.556, 9.327], [1.906, 10.106, 6.774], [2.13, 1.106, 6.198], [8.646, 1.301, 11.33], [5.07, 1.144, 6.412], [5.334, 5.141, 7.43], [2.308, 9.646, 10.881], [0.648, 0.21, 13.826], [5.287, 0.296, 10.529], [7.922, 5.835, 9.486], [7.746, 10.481, 5.799], [3.649, 1.097, 5.614], [9.071, 6.394, 5.566], [5.186, 4.954, 9.991], [6.86, 4.306, 13.973], [9.815, 1.931, 7.299], [0.899, 1.515, 5.199], [5.375, 0.615, 13.248], [9.45, 4.824, 7.628], [9.256, 0.728, 8.238], [8.181, 7.773, 7.726], [7.981, 8.925, 5.36], [1.972, 6.179, 13.006], [7.342, 2.064, 11.842], [8.751, 1.072, 5.082], [10.444, 10.049, 12.576], [6.591, 7.806, 10.14], [1.067, 2.604, 9.652], [5.245, 6.405, 20.19], [7.032, 9.261, 23.488], [4.328, 3.941, 16.184], [8.782, 6.677, 22.39], [5.28, 1.425, 22.387], [2.025, 7.654, 18.454], [5.28, 6.674, 22.391], [4.466, 5.257, 14.619], [8.579, 7.679, 18.327], [5.403, 3.828, 20.008], [10.474, 5.128, 19.631], [1.516, 9.401, 19.29], [1.779, 0.056, 23.858], [4.876, 2.381, 15.129], [0.035, 5.268, 21.91], [1.918, 6.466, 20.215], [0.031, 9.264, 23.489], [1.78, 6.675, 22.394], [0.028, 0.018, 21.905], [1.802, 1.263, 20.284], [5.074, 7.865, 16.27], [3.529, 0.013, 21.903], [0.031, 4.012, 23.491], [7.032, 2.538, 22.099], [1.778, 2.862, 23.915], [6.778, 8.73, 18.382], [6.516, 2.291, 13.842], [3.52, 1.147, 18.135], [0.064, 6.748, 18.37], [8.782, 8.113, 23.916], [5.13, 0.992, 20.251], [5.28, 0.054, 23.86], [7.046, 5.086, 19.846], [0.032, 7.794, 22.099], [5.962, 3.711, 17.271], [3.516, 6.191, 18.085], [8.779, 0.054, 23.864], [3.324, 10.465, 19.738], [8.782, 1.426, 22.389], [3.531, 9.261, 23.488], [1.705, 2.85, 17.964], [1.781, 8.115, 23.918], [8.727, 4.079, 19.504], [7.792, 1.467, 14.986], [7.033, 0.011, 21.904], [3.53, 7.788, 22.102], [3.911, 8.704, 18.908], [8.958, 7.885, 16.414], [7.05, 6.169, 18.148], [5.193, 2.298, 18.658], [0.03, 2.546, 22.096], [3.546, 5.026, 19.797], [8.884, 1.301, 20.31], [7.032, 7.788, 22.1], [8.778, 5.304, 23.861], [5.306, 7.384, 18.131], [1.697, 3.959, 19.756], [0.245, 4.201, 17.672], [5.281, 2.862, 23.913], [3.527, 5.261, 21.908], [10.5, 0.344, 19.727], [9.298, 9.47, 18.872], [7.028, 5.262, 21.905], [3.53, 2.539, 22.1], [5.279, 5.303, 23.863], [3.53, 4.01, 23.491], [8.782, 2.862, 23.917], [1.778, 1.427, 22.386], [1.719, 7.931, 16.472], [5.281, 8.113, 23.914], [7.031, 4.01, 23.489], [1.781, 5.305, 23.87], [7.221, 10.429, 19.713], [3.314, 10.11, 12.09], [10.497, 9.914, 16.203], [6.288, 10.085, 16.105], [3.62, 3.666, 18.181], [8.709, 6.545, 20.24], [2.615, 2.23, 13.627], [2.347, 3.246, 16.014], [0.325, 1.347, 17.946], [4.883, 3.55, 12.592], [5.683, 3.028, 10.578], [6.697, 1.218, 17.973], [8.459, 2.853, 17.164], [0.124, 6.049, 15.745], [3.448, 7.696, 14.373], [7.846, 7.393, 12.417]]}, "structure_after_r2SCAN": {"cell_angstrom": [10.5, 10.5, 29.0], "elements": "Si O Si Si Si O O O O Si O O Si O O O O O Si O O Si O O Si Si O Si O Si O O O O Si O O Si O Si O O O Si Si O Si Si Si O Si O O O Si O O O O O O O O Si O O O O O Si O O O Hf Hf Hf Hf Hf Hf O Hf O Hf O O O O O Hf Hf O O O O Hf O O O Hf O O O O O Hf O O O O Hf Hf Hf Hf O O O O O O O O Hf O Hf O O O Hf O O O O Hf O O O O Hf O Hf O O Hf O Ca O Ba Ba O O Ba O O O Ca O Ba Ba Ba O", "tags": "1111011000111011111000110010011000100100011110010011110001100100001101111212212111112121222112222111121212112122121122111121122111221122222212221111111111111111", "positions_angstrom": [[9.383, 7.515, 11.806], [8.911, 10.426, 12.092], [6.417, 7.58, 11.717], [2.251, 7.138, 9.368], [8.864, 7.868, 6.241], [9.992, 2.112, 11.765], [1.497, 5.908, 10.126], [5.533, 2.681, 6.579], [7.373, 4.471, 5.939], [2.384, 2.802, 8.794], [0.897, 10.272, 11.18], [9.403, 3.911, 10.099], [5.427, 5.029, 13.231], [10.433, 10.126, 8.469], [2.925, 10.129, 9.432], [8.681, 1.165, 9.683], [9.249, 7.966, 10.222], [3.627, 2.046, 9.606], [7.99, 7.446, 9.312], [9.747, 3.645, 5.29], [7.304, 3.575, 8.383], [9.928, 2.061, 5.67], [5.506, 6.393, 12.291], [10.32, 8.469, 12.724], [4.35, 5.27, 8.698], [6.373, 3.944, 7.089], [2.386, 8.077, 10.697], [0.784, 9.171, 7.457], [3.167, 4.187, 8.579], [1.172, 5.694, 11.759], [1.116, 4.041, 11.814], [6.188, 0.344, 5.56], [8.029, 0.079, 7.405], [1.421, 7.861, 8.143], [0.15, 3.216, 10.829], [2.064, 2.247, 7.331], [4.922, 0.519, 7.912], [4.988, 10.326, 12.044], [10.311, 8.581, 6.32], [8.949, 4.845, 6.071], [3.718, 6.763, 8.778], [10.075, 6.071, 11.905], [5.687, 8.909, 12.321], [8.545, 4.518, 8.917], [4.214, 0.562, 9.325], [1.906, 10.106, 6.774], [2.13, 1.106, 6.198], [8.628, 1.323, 11.326], [5.07, 1.144, 6.412], [5.334, 5.141, 7.43], [2.323, 9.655, 10.87], [0.688, 0.282, 13.764], [5.302, 0.355, 10.511], [7.907, 5.854, 9.475], [7.746, 10.481, 5.799], [3.649, 1.097, 5.614], [9.071, 6.394, 5.566], [5.211, 4.968, 9.967], [6.884, 4.472, 13.69], [9.815, 1.931, 7.299], [0.899, 1.515, 5.199], [5.278, 0.832, 13.209], [9.45, 4.824, 7.628], [9.256, 0.728, 8.238], [8.181, 7.773, 7.726], [7.981, 8.925, 5.36], [1.996, 6.206, 12.983], [7.313, 2.08, 11.791], [8.751, 1.072, 5.082], [10.47, 10.097, 12.542], [6.63, 7.903, 10.112], [1.074, 2.609, 9.66], [5.375, 6.43, 19.92], [7.167, 9.323, 23.228], [4.38, 4.268, 16.201], [8.917, 6.738, 22.129], [5.415, 1.487, 22.126], [2.22, 7.654, 18.231], [5.415, 6.736, 22.13], [4.534, 5.459, 14.525], [8.748, 7.707, 18.133], [5.538, 3.815, 19.785], [10.569, 5.197, 19.423], [1.644, 9.466, 18.859], [1.914, 0.118, 23.597], [4.917, 2.703, 15.082], [0.17, 5.33, 21.649], [2.108, 6.527, 19.949], [0.166, 9.325, 23.228], [1.915, 6.737, 22.133], [0.163, 0.079, 21.644], [1.939, 1.311, 19.992], [5.288, 8.016, 16.039], [3.664, 0.074, 21.642], [0.166, 4.073, 23.23], [7.167, 2.6, 21.838], [1.914, 2.923, 23.654], [6.957, 8.764, 18.164], [6.492, 2.472, 13.817], [3.645, 1.108, 17.837], [0.225, 6.814, 18.137], [8.917, 8.174, 23.656], [5.252, 1.023, 19.964], [5.415, 0.115, 23.599], [7.131, 5.093, 19.588], [0.167, 7.856, 21.838], [6.076, 3.877, 17.171], [3.755, 6.106, 17.736], [8.914, 0.116, 23.603], [3.45, 10.488, 19.46], [8.917, 1.488, 22.128], [3.666, 9.323, 23.227], [1.775, 2.921, 17.844], [1.916, 8.177, 23.657], [8.837, 4.126, 19.331], [7.88, 1.663, 14.789], [7.168, 0.073, 21.643], [3.665, 7.849, 21.841], [4.042, 8.67, 18.726], [9.093, 8.005, 16.197], [7.218, 6.234, 17.901], [5.323, 2.251, 18.342], [0.165, 2.607, 21.835], [3.728, 5.021, 19.59], [9.01, 1.366, 20.029], [7.167, 7.85, 21.839], [8.913, 5.365, 23.6], [5.488, 7.455, 17.89], [1.797, 4.04, 19.578], [0.313, 4.255, 17.518], [5.416, 2.923, 23.652], [3.662, 5.322, 21.647], [10.616, 0.388, 19.502], [9.431, 9.52, 18.649], [7.163, 5.324, 21.644], [3.665, 2.6, 21.839], [5.414, 5.364, 23.602], [3.664, 4.072, 23.23], [8.917, 2.924, 23.656], [1.913, 1.489, 22.125], [1.932, 7.857, 16.239], [5.416, 8.174, 23.653], [7.166, 4.071, 23.228], [1.916, 5.366, 23.609], [7.341, 10.486, 19.455], [3.353, 10.092, 12.059], [10.866, 9.875, 16.165], [7.007, 9.808, 15.733], [3.715, 3.596, 18.081], [8.862, 6.6, 19.987], [2.726, 2.371, 13.691], [2.41, 3.522, 15.92], [0.41, 1.421, 17.72], [4.788, 3.718, 12.493], [5.666, 3.043, 10.586], [6.801, 1.18, 17.623], [8.598, 2.86, 17.03], [0.283, 6.022, 15.547], [3.568, 7.838, 14.25], [7.88, 7.451, 12.396]]}, "run_times": ["melt and quench of 2 cells with the learned potential PET-MAD, 64 runs (160 atoms): 2,040 to 4,809 s each on 4 vCPUs (AMD EPYC, Intel Xeon).", "r²SCAN relaxation, 128 runs (160 atoms): 93 to 1,182 s each on 16 vCPUs (AMD EPYC, Intel Xeon).", "HSE06 single point, 4 runs (160 atoms): 399 to 710 s each on 16 vCPUs (AMD EPYC, Intel Xeon)."]}